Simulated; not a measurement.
{"formula": "Tl3Ac2SbTe6", "space_group": "C2/m", "property": "orbital make-up of the electronic states", "method": {"name": "r²SCAN+rVV10, with Löwdin's projections of the states", "program": "our DFT code", "known_error": "In our tests on 61 crystals, our DFT code and VASP agreed within 0.05 eV on a centre and 1 point on a share nine times in ten, but another choice of orbitals often changes a share by 10 to 60% of itself, and typically moves a centre by 0.1 eV, or by 0.3 for an early metal's d and 0.7 for a metal's p."}, "notes": ["Our DFT code projects the states on free atoms' orbitals, made orthogonal by Löwdin's method, and our own script averages over energy, so counts and shares are approximate.", "A shell's centre is the mean energy of the middle 80% of its filled states, over all its element's atoms, and its marks are the means around their 10% and 90% points. Its count includes its share of the bonds, so a formally empty shell has one too.", "The shares of the highest filled and the lowest empty state are means over any states that are degenerate with them. Those within 0.3 eV can differ, since a flatter band nearby can outweigh that state.", "The rest of the states lies in shells that aren't named, such as most elements' outer s, or in no orbital, as between the atoms. Most metals' empty p shells aren't projected on, so their neighbours' counts and shares take in part of that weight.", "The d shell of Ac is wide enough to take in part of the neighbours' states, so its weight in the filled states can be too high.", "The f shell of Ac is empty in the free atom, so its count is mixed in from other states, and its weight in the filled states depends much on the projection.", "These states are calculated without spin–orbit coupling, which would split Sb 5p, Te 5p and Tl 6p.", "The remaining notes are on the crystal's structure and ground state.", "Without spin–orbit coupling, a narrow gap in r²SCAN+rVV10 of a compound of Sb, Te, Hg or Tl can be too wide as well as too narrow.", "With spin–orbit coupling a gap in r²SCAN+rVV10 is usually too narrow, so it needn't be nearer the real one than the gap without."], "values": {"filled_shells": {"Tl 6s": {"electrons_per_atom": 1.9, "centre_eV": -4.78, "lower_mark_eV": -5.7, "upper_mark_eV": -0.9}, "Tl 6p": {"electrons_per_atom": 1.1, "centre_eV": null, "lower_mark_eV": null, "upper_mark_eV": -1.3}, "Ac 6d": {"electrons_per_atom": 1.9, "centre_eV": null, "lower_mark_eV": null, "upper_mark_eV": -0.9}, "Ac 5f": {"electrons_per_atom": 0.4, "centre_eV": -3.1, "lower_mark_eV": -10.4, "upper_mark_eV": -0.8}, "Sb 5s": {"electrons_per_atom": 1.9, "centre_eV": -8.68, "lower_mark_eV": -11.6, "upper_mark_eV": -1.7}, "Sb 5p": {"electrons_per_atom": 2.6, "centre_eV": null, "lower_mark_eV": null, "upper_mark_eV": -2.1}, "Te 5s": {"electrons_per_atom": 1.7, "centre_eV": -10.54, "lower_mark_eV": -11.5, "upper_mark_eV": -8.5}, "Te 5p": {"electrons_per_atom": 4.4, "centre_eV": -1.95, "lower_mark_eV": -4.2, "upper_mark_eV": -0.8}}, "shares_within_0.3_eV_of_the_valence_band_top_percent": {"Te 5p": 63, "Tl 6s": 20, "Ac 6d": 4, "Ac 5f": 4, "Sb 5p": 3, "Tl 6p": 3, "Te 5s": 2, "Sb 5s": 1, "the rest": 1}, "shares_within_0.3_eV_of_the_conduction_band_bottom_percent": {"Sb 5p": 36, "Tl 6p": 32, "Te 5p": 10, "Ac 6d": 10, "Te 5s": 7, "Ac 5f": 2, "the rest": 3}, "shares_of_the_highest_filled_state_percent": {"Te 5p": 65, "Tl 6s": 19, "Sb 5p": 5, "Ac 5f": 4, "Te 5s": 3, "Tl 6p": 2, "Ac 6d": 1, "the rest": 1}, "shares_of_the_lowest_empty_state_percent": {"Sb 5p": 36, "Tl 6p": 35, "Ac 6d": 10, "Te 5s": 9, "Te 5p": 5, "Ac 5f": 2, "the rest": 3}}, "structure": {"cell": {"a": 8.113, "b": 14.04, "c": 8.389, "beta": 108.86}, "sites": [["Tl", "2a", 0, 0, 0], ["Tl", "4g", 0, 0.3255, 0], ["Ac", "4h", 0, 0.1653, 0.5], ["Sb", "2d", 0, 0.5, 0.5], ["Te", "4i", 0.2648, 0, 0.7328], ["Te", "8j", 0.2315, 0.3428, 0.7247]], "relaxed_in": "r²SCAN+rVV10", "starting_structure": "a calculated one from the Alexandria database"}, "ground_state": {"method": "r²SCAN+rVV10", "program": "our DFT code", "energy_above_hull_meV_per_atom": 49, "magnetic_order": "none"}, "notes_on_the_results": {"notes": ["Part of Tl 6p lies far down, among the s bands, which pull its lower mark down to −10.7 eV, and can pull its centre too, which comes out at −3.54 eV, so neither is given as a value.", "Part of Ac 6d lies far down, among the s bands, which pull its lower mark down to −10.6 eV, and can pull its centre too, which comes out at −3.10 eV, so neither is given as a value.", "Part of Sb 5p lies far down, among the s bands, which pull its lower mark down to −8.3 eV, and can pull its centre too, which comes out at −3.65 eV, so neither is given as a value.", "Energies are from the valence-band top, and states are counted down to −12 eV, or −17 for Tl 6s, Tl 6p, Ac 6d, Sb 5s, Sb 5p, Te 5s and Te 5p. A shell may have gaps between its marks, so its centre is a mean and needn't be a level. Weight in a distant band can pull a mark far out, and the centre too."]}, "run_times": {"this_property": ["Our DFT code, r²SCAN+rVV10 single point with density of states (12 atoms, 100 k-points, 567-point k-mesh for the density of states): 60 s on 16 vCPUs (Intel Xeon)."]}}